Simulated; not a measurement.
{"formula": "V4W4Mo3", "space_group": "C2/m", "property": "orbital make-up of the electronic states", "method": {"name": "r²SCAN, with Löwdin's projections of the states", "program": "our DFT code", "known_error": "In our tests on 61 crystals, our DFT code and VASP agreed within 0.05 eV on a centre and 1 point on a share nine times in ten, but another choice of orbitals often changes a share by 10 to 60% of itself, and typically moves a centre by 0.1 eV, or by 0.3 for an early metal's d and 0.7 for a metal's p."}, "notes": ["Our DFT code projects the states on free atoms' orbitals, made orthogonal by Löwdin's method, and our own script averages over energy, so counts and shares are approximate.", "A shell's centre is the mean energy of the middle 80% of its filled states, over all its element's atoms, and its marks are the means around their 10% and 90% points. Its count includes its share of the bonds, so a formally empty shell has one too.", "Energies are from the Fermi level, and states are counted down to −17 eV. A shell may have gaps between its marks, so its centre is a mean and needn't be a level. Weight in a distant band can pull a mark far out, and the centre too.", "Densities of states are of both spins, and are converged to about 5%, except beside narrow peaks and in dips. Those at the Fermi level are averaged over about 0.1 eV, so beside a steep edge they take in its tail.", "The rest of the states lies in shells that aren't named, such as most elements' outer s, or in no orbital, as between the atoms. Most metals' empty p shells aren't projected on, so their neighbours' counts and shares take in part of that weight.", "These states are calculated without spin–orbit coupling, which would split W 5d."], "structure": {"cell": {"a": 27.811, "b": 4.354, "c": 2.704, "beta": 93.88}, "sites": [["V", "4i", 0.1815, 0, 0.4492], ["V", "4i", 0.4555, 0, 0.6467], ["W", "4i", 0.0906, 0, 0.7306], ["W", "4i", 0.2729, 0, 0.182], ["Mo", "2a", 0, 0, 0], ["Mo", "4i", 0.3641, 0, 0.91]], "relaxed_in": "r²SCAN", "starting_structure": "a calculated one from the Alexandria database"}, "values": {"filled_shells": {"V 3d": {"electrons_per_atom": 3.9, "centre_eV": -1.58, "lower_mark_eV": -3.8, "upper_mark_eV": -0.4}, "W 5d": {"electrons_per_atom": 5.0, "centre_eV": -2.58, "lower_mark_eV": -4.4, "upper_mark_eV": -0.8}, "Mo 4d": {"electrons_per_atom": 5.3, "centre_eV": -2.51, "lower_mark_eV": -4.4, "upper_mark_eV": -0.9}}, "states_at_the_fermi_level_per_eV_per_atom": 0.52, "mean_states_per_eV_per_atom_in_ranges_from_the_fermi_level": {"−1.5 to 0 eV": 1.18, "−0.3 to 0 eV": 0.68, "0 to 0.3 eV": 0.45, "0 to 1.5 eV": 0.6}, "shares_at_the_fermi_level_percent": {"V 3d": 45, "W 5d": 20, "Mo 4d": 16, "the rest": 19}, "states_at_the_fermi_level_per_eV_per_atom_of_its_element": {"V 3d": 0.65, "W 5d": 0.28, "Mo 4d": 0.31}}, "ground_state": {"method": "r²SCAN", "program": "our DFT code", "energy_above_hull_meV_per_atom": 12, "magnetic_order": "none"}, "notes_on_the_results": {"notes": ["Within 1.5 eV of the Fermi level the density of states, per eV and atom and averaged over about 0.1 eV, is highest (1.41) at −1.20 eV. It stays above half of that from −2.78 to −0.18 eV, which reaches beyond those 1.5 eV. Within 1.5 eV of the Fermi level it is lowest (0.42) at +0.25 eV."]}, "run_times": {"this_property": ["Our DFT code, r²SCAN single point with density of states (11 atoms, 832 k-points, 5,400-point k-mesh for the density of states): 87 s on 16 vCPUs (AMD EPYC)."]}}